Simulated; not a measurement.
{"formula": "Pt12GaSn3", "space_group": "P4/mmm", "property": "orbital make-up of the electronic states", "method": {"name": "r²SCAN, with Löwdin's projections of the states", "program": "our DFT code", "known_error": "In our tests on 61 crystals, our DFT code and VASP agreed within 0.05 eV on a centre and 1 point on a share nine times in ten, but another choice of orbitals often changes a share by 10 to 60% of itself, and typically moves a centre by 0.1 eV, or by 0.3 for an early metal's d and 0.7 for a metal's p."}, "notes": ["Our DFT code projects the states on free atoms' orbitals, made orthogonal by Löwdin's method, and our own script averages over energy, so counts and shares are approximate.", "A shell's centre is the mean energy of the middle 80% of its filled states, over all its element's atoms, and its marks are the means around their 10% and 90% points. Its count includes its share of the bonds, so a formally empty shell has one too.", "Energies are from the Fermi level, and states are counted down to −12 eV, or −17 for Ga 4s, Ga 4p, Sn 5s and Sn 5p. A shell may have gaps between its marks, so its centre is a mean and needn't be a level. Weight in a distant band can pull a mark far out, and the centre too.", "Densities of states are of both spins, and are converged to about 5%, except beside narrow peaks and in dips. Those at the Fermi level are averaged over about 0.1 eV, so beside a steep edge they take in its tail.", "The rest of the states lies in shells that aren't named, such as most elements' outer s, or in no orbital, as between the atoms. Most metals' empty p shells aren't projected on, so their neighbours' counts and shares take in part of that weight.", "These states are calculated without spin–orbit coupling, which would split Pt 5d and Sn 5p."], "structure": {"cell": {"a": 3.999, "c": 15.964}, "sites": [["Pt", "1a", 0, 0, 0], ["Pt", "1b", 0, 0, 0.5], ["Pt", "2g", 0, 0, 0.2468], ["Pt", "4i", 0, 0.5, 0.1187], ["Pt", "4i", 0, 0.5, 0.373], ["Ga", "1c", 0.5, 0.5, 0], ["Sn", "1d", 0.5, 0.5, 0.5], ["Sn", "2h", 0.5, 0.5, 0.2442]], "relaxed_in": "r²SCAN", "starting_structure": "a calculated one from the Alexandria database"}, "values": {"filled_shells": {"Pt 5d": {"electrons_per_atom": 9.0, "centre_eV": -3.47, "lower_mark_eV": -6.0, "upper_mark_eV": -1.2}, "Ga 4s": {"electrons_per_atom": 1.3, "centre_eV": -6.94, "lower_mark_eV": -9.6, "upper_mark_eV": -1.0}, "Ga 4p": {"electrons_per_atom": 2.1, "centre_eV": -5.07, "lower_mark_eV": -7.9, "upper_mark_eV": -2.0}, "Sn 5s": {"electrons_per_atom": 1.4, "centre_eV": -8.19, "lower_mark_eV": -10.8, "upper_mark_eV": -1.2}, "Sn 5p": {"electrons_per_atom": 2.5, "centre_eV": -5.45, "lower_mark_eV": -7.8, "upper_mark_eV": -2.3}}, "states_at_the_fermi_level_per_eV_per_atom": 0.35, "mean_states_per_eV_per_atom_in_ranges_from_the_fermi_level": {"−1.5 to 0 eV": 0.74, "−0.3 to 0 eV": 0.45, "0 to 0.3 eV": 0.31, "0 to 1.5 eV": 0.38}, "shares_at_the_fermi_level_percent": {"Pt 5d": 97, "Sn 5p": 2, "the rest": 1}, "states_at_the_fermi_level_per_eV_per_atom_of_its_element": {"Pt 5d": 0.45, "Ga 4s": 0.0, "Ga 4p": 0.022, "Sn 5s": 0.0, "Sn 5p": 0.036}}, "ground_state": {"method": "r²SCAN", "program": "our DFT code", "energy_above_hull_meV_per_atom": 0, "magnetic_order": "none"}, "notes_on_the_results": {"notes": ["Within 1.5 eV of the Fermi level the density of states, per eV and atom and averaged over about 0.1 eV, is highest (1.26) at −1.35 eV. Within 1.5 eV of the Fermi level it is lowest (0.13) at +0.40 eV.", "The remaining notes are on the crystal's structure and ground state.", "Spin–orbit coupling takes the ground state's density of states at the Fermi level from 0.35 to 0.43 per eV per atom."]}, "run_times": {"this_property": ["Our DFT code, r²SCAN single point with density of states (16 atoms, 243 k-points, 1,445-point k-mesh for the density of states): 57 s on 16 vCPUs (Intel Xeon)."]}}